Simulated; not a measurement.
{"formula": "C16H18S2", "space_group": "P-1", "property": "relaxed structure and formation energy", "method": {"name": "r²SCAN+rVV10", "program": "dft", "known_error": "On molecular and organic crystals with hydrogen in our tests, none with a Hubbard U, it put 14 formation energies 0.1 eV per atom below their measured enthalpies, and made volumes 5% too small, on average. Its competing phases and elements may have used any of our builds. Put on one zero, their energies agreed within 0.13 meV per atom in nine of ten, but about one magnetic run in fifty ended in another state."}, "notes": ["The hull is built from a list of measured and predicted phases of these elements, in the same method. Most of those were relaxed by a learned potential and then loosely by DFT, which in a few left the potential's cell as it was.", "The formation energy leaves out zero-point energy, which matters with so much hydrogen.", "The cohesive energy is relative to free atoms, and not to free molecules.", "An organic compound can lie far above the hull and still keep, since its bonds change only over high barriers.", "The groups are judged by their atoms' distances, and leave out bonds to metals.", "A label such as C1 counts that element's sites, in the structure's order.", "The formation energy is relative to graphite, H₂ molecules and orthorhombic S₈.", "Our list of phases has no other structure of this formula, so none was compared.", "In a crystal of molecules, the gap in r²SCAN+rVV10 was typically 35 to 45% narrower than by G₀W₀ in our tests."], "values": {"formation_energy_eV_per_atom": -0.044, "energy_above_hull_meV_per_atom": 117, "cohesive_energy_eV_per_atom": 4.81, "band_gap_eV": 3.37, "gap_is_direct": true, "least_direct_gap_eV": 3.37, "density_g_per_cm3": 1.37, "volume_Å3_per_atom": 9.23, "magnetic_order": "none", "covalent_groups_of_non_metals_per_formula_unit": {"C16H18S2": 1}, "dimensions_of_bonding": 0, "is_polar": false, "nearest_neighbours_Å": {"C–H": 1.08, "C–C": 1.39, "C–S": 1.76}, "neighbours": {"C1, C4, C6, C7, C8, C9, C10, C11, C13 and C16": "1 H at 1.08 to 1.09 Å and 2 C at 1.39 to 1.40 Å (C–C–C 119 to 121°)", "C2 and C15": "2 C at 1.40 Å (120° apart) and 1 S at 1.76 Å", "C3 and C14": "2 H at 1.09 to 1.10 Å (107° apart) and 2 C at 1.52 Å (C–C–C 111 to 112°)", "C5 and C12": "2 H at 1.09 Å (109° apart), 1 C at 1.52 Å and 1 S at 1.81 to 1.82 Å (C–C–S 107 to 108°)", "H1, H2, H3, H4, H5, H6, H7, H8, H9, H10, H11, H12, H13, H14, H15, H16, H17 and H18": "1 C at 1.08 to 1.10 Å", "S1 and S2": "2 C at 1.76 to 1.82 Å (104 to 105° apart)"}, "lowest_mixture_of_other_formulas": [{"formula": "CH4", "space_group": "I-43m", "share_of_atoms": 0.625, "formation_energy_eV_per_atom": -0.258, "structure_is_from": "the Materials Project"}, {"formula": "C", "share_of_atoms": 0.319}, {"formula": "S", "share_of_atoms": 0.056}], "energy_above_that_mixture_meV_per_atom": 117}, "structure": {"cell": {"a": 5.48, "b": 7.585, "c": 16.123, "alpha": 95.15, "beta": 95.01, "gamma": 90.41}, "sites": [["C", "2i", 0.0219, 0.1834, 0.0788], ["C", "2i", 0.0549, 0.1258, 0.2482], ["C", "2i", 0.1317, 0.4994, 0.5196], ["C", "2i", 0.1446, 0.7844, 0.7873], ["C", "2i", 0.1452, 0.4337, 0.6064], ["C", "2i", 0.1601, 0.7554, 0.8713], ["C", "2i", 0.2205, 0.0947, 0.1141], ["C", "2i", 0.2388, 0.0653, 0.1984], ["C", "2i", 0.2561, 0.294, 0.7782], ["C", "2i", 0.261, 0.2524, 0.8606], ["C", "2i", 0.3495, 0.5985, 0.1074], ["C", "2i", 0.3628, 0.0439, 0.389], ["C", "2i", 0.3521, 0.5559, 0.1894], ["C", "2i", 0.371, 0.019, 0.4818], ["C", "2i", 0.4498, 0.3905, 0.7529], ["C", "2i", 0.4568, 0.3063, 0.9182], ["H", "2i", 0.009, 0.2049, 0.013], ["H", "2i", 0.0352, 0.5164, 0.6475], ["H", "2i", 0.0787, 0.2967, 0.6033], ["H", "2i", 0.1022, 0.2495, 0.7345], ["H", "2i", 0.1097, 0.1762, 0.8789], ["H", "2i", 0.2105, 0.6333, 0.524], ["H", "2i", 0.2419, 0.4159, 0.4788], ["H", "2i", 0.1961, 0.5539, 0.0631], ["H", "2i", 0.2027, 0.4786, 0.2082], ["H", "2i", 0.2871, 0.7361, 0.7488], ["H", "2i", 0.2476, 0.9097, 0.4912], ["H", "2i", 0.3139, 0.6821, 0.8968], ["H", "2i", 0.3635, 0.0454, 0.0762], ["H", "2i", 0.3035, 0.1372, 0.5161], ["H", "2i", 0.3942, -0.0062, 0.2239], ["H", "2i", 0.4223, 0.9233, 0.3547], ["H", "2i", 0.4578, 0.2749, 0.9825], ["H", "2i", 0.479, 0.1553, 0.3773], ["S", "2i", 0.0486, 0.0908, 0.3543], ["S", "2i", 0.4625, 0.4489, 0.6499]], "relaxed_in": "r²SCAN+rVV10", "before_relaxation": {"source": "a measured one from the Crystallography Open Database", "space_group": "P-1", "cell": {"a": 5.675, "b": 7.795, "c": 16.368, "alpha": 93.02, "beta": 96, "gamma": 90.52}, "sites": [["C", "2i", 0.022, 0.1819, 0.0828], ["C", "2i", 0.0604, 0.1206, 0.2492], ["C", "2i", 0.126, 0.5058, 0.5206], ["C", "2i", 0.1296, 0.7888, 0.7865], ["C", "2i", 0.1475, 0.4339, 0.6057], ["C", "2i", 0.1483, 0.7599, 0.8691], ["C", "2i", 0.2108, 0.0915, 0.1176], ["C", "2i", 0.2324, 0.0606, 0.2006], ["C", "2i", 0.2623, 0.2975, 0.7782], ["C", "2i", 0.2739, 0.2546, 0.8592], ["C", "2i", 0.3589, 0.5966, 0.1108], ["C", "2i", 0.3618, 0.0369, 0.3891], ["C", "2i", 0.3668, 0.552, 0.1913], ["C", "2i", 0.3779, 0.0221, 0.482], ["C", "2i", 0.4443, 0.3948, 0.7522], ["C", "2i", 0.4605, 0.3074, 0.9153], ["H", "2i", 0.0097, 0.2034, 0.0272], ["H", "2i", 0.0442, 0.4955, 0.6403], ["H", "2i", 0.1004, 0.3135, 0.6015], ["H", "2i", 0.1335, 0.2617, 0.7412], ["H", "2i", 0.1527, 0.1884, 0.8761], ["H", "2i", 0.1783, 0.6251, 0.5255], ["H", "2i", 0.2292, 0.4428, 0.4865], ["H", "2i", 0.2302, 0.5617, 0.0736], ["H", "2i", 0.2449, 0.4859, 0.2079], ["H", "2i", 0.2448, 0.7474, 0.7544], ["H", "2i", 0.2668, 0.9343, 0.4944], ["H", "2i", 0.2773, 0.7004, 0.8926], ["H", "2i", 0.3252, 0.0508, 0.085], ["H", "2i", 0.3325, 0.1303, 0.5074], ["H", "2i", 0.3611, 0.0002, 0.2237], ["H", "2i", 0.4067, 0.9297, 0.3626], ["H", "2i", 0.4651, 0.2791, 0.9699], ["H", "2i", 0.4674, 0.1274, 0.3757], ["S", "2i", 0.0603, 0.0858, 0.3546], ["S", "2i", 0.4499, 0.457, 0.6503]]}}, "measured": ["Measured at an unlisted temperature: a = 5.675 Å, b = 7.795 Å, c = 16.368 Å, α = 93.02°, β = 96.00° and γ = 90.52° (Chen et al., Acta Crystallographica E, 2005; COD 2205901). The relaxed volume is 7.5% smaller. In the measured cell, the relaxed fractional coordinates put every atom but H within 0.10 Å of its measured place, and every H within 0.28 Å. A measured place of H is often rough, above all where it was found with X-rays, which hardly see H and put it too near the atom that it is bonded to."], "notes_on_the_results": {"notes": ["DFT reaches this structure both by itself and after a learned potential has taken the relaxation's first steps. No distortion of lower symmetry was looked for, except any that an order of spins or orbitals brings, so the crystal may be unstable against one.", "Its volume ends 8% smaller than in the measured structure from which it began. The calculation leaves out thermal and zero-point expansion.", "The strongest bonds, judged by their lengths, form separate C₁₆H₁₈S₂ groups, and the shortest contact between those is H–H at 2.22 Å. Between atoms other than H it is C–C at 3.46 Å.", "No moments survive from a start with parallel spins.", "The band gap is direct, at the zone-boundary point k = (0, 0, 0.5). The valence bands are as high at Γ, to within 0.01 eV. Here k is in the reciprocal axes of the conventional cell."]}, "run_times": {"relaxation_and_ground_state": ["The learned potential PET-MAD, first guess at the structure, which DFT may not use (72 atoms): 53 s on 4 vCPUs (AMD EPYC).", "r²SCAN+rVV10 single point, 2 runs (72 atoms, 12 k-points, spin-polarised): 11 to 14 s each on 16 vCPUs (AMD EPYC).", "r²SCAN+rVV10 relaxation, 3 runs (72 atoms): from 21 s (60 k-points, 2 steps) to 41 s (12 k-points, 12 steps) on 16 vCPUs, summing to 90 s.", "r²SCAN+rVV10 single point with band energies, 2 runs (72 atoms, 18 k-points): 12 s (bands at 15 k-points) and 24 s (bands at 60 k-points) on 16 vCPUs (AMD EPYC).", "Together these used 44 vCPU-minutes."]}}